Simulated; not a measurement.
{"formula": "Ge3N4", "space_group": "Fd-3m", "property": "the elastic constants, and the bulk, shear and Young's moduli", "method": {"name": "small strains, starting from the crystal as relaxed in AM05", "program": "VASP 6.6.1", "run_in": "AM05", "as_run": ["VASP strained the relaxed crystal, in AM05."], "in_general": "The cell is strained slightly along each independent direction, its atoms are relaxed, and the elastic constants are read from the stresses, in the ground state's own method and magnetic order. The moduli are Hill's means for a dense polycrystal at 0 K. They say how a perfect crystal gives at first, and nothing of when it yields or breaks. Our DFT code, VASP or ABINIT gives the forces and stresses, and our own scripts fit the constants to them. Outside our DFT code they also relax the atoms, and they correct VASP's stress for its cutoff."}, "notes": ["VASP strained the relaxed crystal, in AM05."], "values": {"bulk_modulus_in_GPa": 233, "shear_modulus_in_GPa": 169, "Young's_modulus_in_GPa": 408}, "structure": {"origin_choice": 2, "cell": {"a": 8.22}, "sites": [["Ge", "8a", 0.125, 0.125, 0.125], ["Ge", "16d", 0.5, 0.5, 0.5], ["N", "32e", 0.258, 0.258, 0.258]], "relaxed_in": "AM05", "starting_structure": "a calculated one from the Materials Project"}, "notes_on_the_results": {"notes": ["Elastic constants in GPa (atoms relaxed under strains of about 1%): C₁₁ = 378, C₁₂ = 160, C₄₄ = 226.", "A polycrystal, by Hill's mean: bulk modulus 233 GPa, shear modulus 169 GPa, Young's modulus 408 GPa, Poisson's ratio 0.21."]}, "run_times": {"this_calculation": ["The learned potential PET-OMat, finite-difference Hessian to precondition DFT's relaxation, 2 runs (14 atoms): 9 to 10 s each on 4 vCPUs (AMD EPYC).", "VASP, AM05 relaxation in a fixed cell for the elastic constants, 2 runs (14 atoms, 5×5×5 k-mesh): 1.9 min (2 steps) and 2.2 min (3 steps) on 16 vCPUs (AMD EPYC).", "Together these used 67 vCPU-minutes."]}}